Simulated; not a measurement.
{"formula": "Na2USnSe4", "space_group": "P2/m", "property": "refractive index and optical absorption", "method": {"name": "r²SCAN+rVV10 by independent particles, moved to HSE06's gap, without excitons, local fields, phonons or spin–orbit coupling", "program": "dft", "known_error": "We have no test on magnets, and in our tests on 54 other crystals with direct gaps over 1.2 eV, it missed the refractive index measured below the gap by 3% on average."}, "notes": ["Spin–orbit coupling, which is left out, splits a partly filled f shell, and may change the gap and this spectrum markedly.", "The onsets share the error of HSE06's gap. We have no test on such magnets, and in our tests on four magnetic dioxides of actinides HSE06 missed the measured gap by 0.3 eV on average.", "The remaining notes are on the crystal's structure and ground state.", "A partly filled 5f shell has several states in r²SCAN, and a calculation can end in one that is up to 0.1 eV per atom above the lowest, with another gap and another ranking of the magnetic orders.", "The ground state's moments on uranium are the spins alone, without the orbital moments that spin–orbit coupling brings. The real moments on uranium, and their order, may be quite different, or they may vanish.", "r²SCAN puts the filled 5f levels of uranium too high and the empty ones too low, so the real gap may be much wider than r²SCAN's.", "With spin–orbit coupling a gap in r²SCAN+rVV10 is usually too narrow, so it needn't be nearer the real one than the gap without.", "r²SCAN+rVV10 can choose the wrong magnetic order, or give one to a crystal that really has none."], "caution": "Some of these results are doubtful; see the notes after them.", "values": {"refractive_index_at_long_wavelengths": 2.7, "electronic_permittivity": 7.27, "refractive_index_at_589_nm": 3.14, "refractive_index_at_589_nm_by_polarisation": {"nearly perpendicular to the bc plane": 2.65, "at 4° from c": 3.21, "along b": 3.51}, "birefringence_at_long_wavelengths": 0.388, "birefringence_at_589_nm": 0.852, "abbe_number": null, "onset_of_direct_absorption_at_1_per_μm_eV": 1.82, "onset_above_band_gap_eV": 0.34, "onset_of_direct_absorption_at_10_per_μm_eV": 2.21, "direct_absorption_at_589_nm_per_μm": 5.6, "efficiency_of_an_ideal_solar_cell_0.5_μm_thick_by_direct_absorption_percent": 21.1}, "structure": {"cell": {"a": 7.139, "b": 4.213, "c": 7.404, "beta": 109.33}, "sites": [["Na", "1a", 0, 0, 0], ["Na", "1f", 0, 0.5, 0.5], ["U", "1e", 0.5, 0.5, 0], ["Sn", "1g", 0.5, 0, 0.5], ["Se", "2m", 0.2659, 0, 0.7639], ["Se", "2n", 0.2662, 0.5, 0.2371]], "relaxed_in": "r²SCAN+rVV10", "starting_structure": "a calculated one from the Alexandria database"}, "ground_state": {"method": "r²SCAN+rVV10", "program": "dft", "energy_above_hull_meV_per_atom": 15, "magnetic_order": "antiferromagnetic"}, "notes_on_the_results": {"notes": ["Every transition is moved up by 0.78 eV, which makes the least direct gap 1.53 eV, as in HSE06. The band gap in HSE06 is 1.48 eV, and without phonons nothing is absorbed between the two.", "The transition across r²SCAN+rVV10's least direct gap is forbidden or nearly so: its Kane energy 2|p|²/m is under 0.01 eV. The first transition at that point whose mean Kane energy is 1 eV or more lies 1.98 eV higher.", "Some polarisation reaches 1 per μm at 1.80 eV, and at 1.98 eV all of them do, a spread of 0.18 eV. The first polarisation lies at 3° from c and the last perpendicular to the bc plane, 85° apart.", "Up to 9 eV, the mean ε₂, smoothed by 0.1 eV, has peaks of 3.0 at 2.3 eV, 11 at 4.2 eV and 11 at 5.1 eV.", "Light of 589 nm lies above the direct gap, so the index there is the real part of a complex one, which we haven't tested and which can change fast with the wavelength. The mean index doesn't rise from 656 nm to 486, where it is 3.11 and 2.76, so it has no Abbe number.", "Sunlight (AM1.5G) offers 29.7 mA/cm² above the band gap of 1.48 eV, of which a film 500 nm thick on a mirror, with no reflection at its front, absorbs 19.6 by direct transitions. With only the radiative loss of a perfect absorber with that gap, a film's efficiency would be 21.1%. That is as uncertain as the absorption near the edge.", "The shift exceeds the gap that it corrects, so the strength of the absorption near the edge is uncertain. Where that absorption is strong, the index is uncertain too, even at long wavelengths. In a magnet one shift for all transitions is crude, and those within an ion's own shell, which colour many such crystals, are missing. With uranium, spin–orbit coupling could lower the edge by anything from almost nothing to about 1.2 eV, and no value from this spectrum is corrected for that. If p, d or f levels of uranium form a band edge, spin–orbit coupling mixes them, which can brighten a weak or forbidden transition, though not one that parity forbids, and can shrink the spread between polarisations. r²SCAN+rVV10 misplaces the f levels of uranium, so the transitions from or to them are unreliable."]}, "run_times": {"this_property": ["HSE06 single point with band energies, 2 runs (16 atoms, 20 k-points, bands at 8 k-points, spin-polarised): 6.8 to 61 min each on 16 vCPUs.", "PBEsol+U single point, 3 runs (16 atoms, 6 k-points, spin-polarised): 24 to 84 s each on 4 vCPUs, summing to 2.9 min.", "PBEsol+U search for the lowest filling of the orbitals (16 atoms, 6 k-points, spin-polarised, light settings): 7.1 min on 4 vCPUs (Intel Xeon).", "r²SCAN+rVV10 single point with independent-particle optics, 2 runs (16 atoms, 100 k-points, spin-polarised): 2.4 min (1 k-point for the optics, 49 empty bands) and 13 min (100 empty bands, k·p interpolation between the k-points) on 16 vCPUs.", "Together these used 23 vCPU-hours."]}}